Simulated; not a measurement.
{"material": "amorphous B₆₇H₂₄N₉ at 1.426 g/cm³", "family": "covalent amorphous films", "design": {"base": "B", "second": "N", "second_percent": 9, "third": "H", "third_percent": 24, "fourth": null, "fourth_percent": 0, "packing": 61}, "nominal_atomic_percent": {"B": 67.0, "H": 24.0, "N": 9.0}, "method": "One cell of this glass, which learned potentials quenched from the melt and DFT then relaxed. One cell's values scatter about the glass's. Springs hindered gas molecules from forming while it was hot, and where there is Si they also hinder any O from bonding to C or H. The density is an input. So fast a quench leaves far more dangling bonds than a real film has, and the composition may really crystallise or unmix. VASP then calculated the cells in r²SCAN+rVV10 at one k-point, without spin. A cell counts as relaxed if no force is over 0.15 eV/Å. A learned potential proposes how the ions follow a strain or a field, and directions in which it slides are pinned. That can leave one cell's modulus a fifth too high. The moduli are Voigt's averages, an upper bound. Neighbours are counted within 0.4 Å of the sum of their covalent radii but not across four-membered rings, and their means are over the atoms other than hydrogen. The mean bond length averages each kind of bond's median, and leaves out bonds to hydrogen. The formation energy is from the elements' crystals and molecules, whose runs had their own cutoff and k-meshes, with no correction. The electrons' responses are plain r²SCAN's. The spectrum is of independent electrons on a finer mesh, with the empty bands raised by HSE06's shift. The index is at 633 nm, from ε∞ in a finite field, with that spectrum's dispersion. A defect's absorption can pull a cell's index below √ε∞.", "check_against_measurements": {"summary": "Against measurements on deposited films, at their measured densities, this method's mean error, and its root-mean-square error in a change, were: Young's modulus 15% high and 31% (9 cases, and 4 with no value); index 31% high and 76% (10 cases, and 7 with no value); dielectric constant κ 4% low and 23% (13 cases, and 1 with no value). Over amorphous materials of all sorts, they were 1% high and 2% for 50 bond lengths, and 1% high and 13% for 53 coordination numbers. The index did no better than predicting no change. No formation energy or thermal conductivity was compared.", "properties": {"Young's modulus": {"bar": "missed, with an error in a change of 31%, against a bar of 22% and 143% for predicting no change", "least_change_taken_as_resolved": "37%"}, "dielectric constant κ": {"bar": "missed, with an error in a change of 23%, against a bar of 15% and 40% for predicting no change", "least_change_taken_as_resolved": "27%"}, "mean bond length": {"bar": "missed, with an error in a change of 2.7% among films, against a bar of 2% and 22% for predicting no change", "least_change_taken_as_resolved": "4%"}, "mean coordination number": {"bar": "missed, with an error in a change of 13% (15% among films), against a bar of 10% and 69% for predicting no change", "least_change_taken_as_resolved": "17%"}}, "failed": {"refractive index": "an error in a change of 76%, against a bar of 3.5% and 18% for predicting no change"}}, "atoms_in_the_cell": {"B": 80, "H": 29, "N": 11}, "density_g_per_cm3": 1.426, "youngs_modulus_gpa": 96.053, "mean_coordination": 5.385, "mean_bond_length_angstrom": 1.742, "formation_energy_ev_per_atom": -0.132, "pressure_gpa": -0.906, "bulk_modulus_gpa": 44.995, "shear_modulus_gpa": 41.974, "hse06_gap_between_levels_at_gamma_ev": 0.519, "failures": ["It gave no response to a field. Its ε∞ was very uneven or far too large, as a level in the gap can make it, and is left out."], "structure_from_the_learned_potential": {"cubic_cell_side_angstrom": 10.687, "positions_angstrom": {"B": [[8.949, 2.201, 7.678], [5.52, 1.975, 8.651], [4.226, 3.228, 8.756], [6.228, 2.343, 6.903], [7.371, 4.049, 3.944], [5.365, 9.653, 1.211], [5.903, 3.811, 0.719], [4.117, 3.015, 3.089], [7.703, 5.208, 2.559], [8.943, 5.516, 7.888], [4.948, 6.253, 8.552], [1.272, 0.183, 1.359], [8.26, 3.511, 2.453], [10.078, 8.543, 5.36], [5.682, 3.654, 3.703], [4.262, 3.19, 4.856], [3.973, 1.794, 7.722], [9.415, 2.788, 5.887], [2.012, 3.387, 6.91], [4.828, 2.298, 6.153], [7.319, 1.593, 7.873], [5.818, 5.463, 7.153], [4.308, 8.807, 4.337], [5.281, 7.219, 7.121], [5.03, 10.634, 2.61], [7.162, 2.743, 1.357], [3.733, 7.378, 6.26], [2.997, 3.887, 5.687], [5.543, 6.57, 4.228], [10.504, 1.895, 7.108], [2.556, 2.455, 8.629], [6.211, 1.228, 2.508], [6.244, 5.431, 1.485], [8.222, 1.43, 10.643], [1.908, 8.668, 5.127], [4.984, 6.213, 5.726], [10.376, 4.463, 8.28], [2.448, 6.525, 7.08], [3.861, 0.156, 1.307], [7.804, 3.071, 6.761], [5.611, 2.812, 2.123], [5.045, 2.846, 10.231], [4.52, 4.64, 6.213], [0.882, 6.832, 6.545], [3.97, 1.626, 0.348], [7.458, 4.776, 7.04], [3.71, 7.412, 7.99], [9.96, 4.506, 5.4], [7.592, 4.395, 0.99], [3.156, 2.152, 5.955], [0.276, 3.74, 6.668], [4.451, 4.674, 8.017], [6.974, 2.531, 3.17], [10.217, 2.11, 8.851], [5.369, 1.024, 10.116], [4.413, 1.622, 2.13], [2.785, 10.157, 3.242], [8.47, 9.484, 3.583], [10.375, 5.57, 6.776], [3.248, 5.806, 5.657], [8.187, 4.101, 5.43], [2.406, 1.4, 10.09], [2.961, 4.844, 7.099], [8.299, 2.295, 9.212], [0.814, 2.96, 8.083], [6.834, 10.44, 1.807], [8.526, 3.852, 8.238], [6.803, 1.152, 0.757], [0.238, 9.783, 3.386], [3.74, 0.203, 10.015], [6.12, 5.305, 3.298], [5.031, 4.419, 2.237], [6.451, 10.384, 0.065], [2.887, 0.684, 8.534], [3.215, 2.993, 10.222], [8.752, 5.616, 6.108], [10.554, 1.224, 10.312], [9.43, 10.659, 1.614], [4.697, 0.399, 8.549], [3.19, 5.831, 8.538]], "H": [[3.709, 4.19, 2.404], [2.188, 10.59, 7.979], [9.463, 1.982, 5.004], [1.483, 10.641, 4.77], [7.31, 0.459, 7.492], [2.624, 1.208, 5.494], [10.435, 4.655, 4.318], [7.544, 9.151, 4.252], [2.567, 5.615, 9.525], [0.237, 4.964, 9.215], [5.528, 6.376, 9.581], [3.426, 8.395, 8.587], [6.097, 8.087, 7.067], [0.262, 0.887, 6.654], [7.874, 3.578, 9.343], [8.396, 6.599, 5.537], [5.172, 10.18, 7.96], [9.196, 8.422, 6.142], [2.751, 3.9, 0.139], [7.052, 9.743, 9.947], [5.051, 8.518, 1.102], [6.013, 6.471, 0.966], [3.527, 9.746, 10.267], [8.333, 4.748, 0.138], [5.711, 8.192, 2.95], [8.476, 6.1, 2.716], [9.409, 3.208, 2.507], [8.726, 6.39, 8.664], [2.661, 5.676, 4.613]], "N": [[2.548, 10.506, 1.902], [4.141, 10.066, 3.685], [5.315, 7.894, 3.836], [3.28, 8.406, 5.294], [1.587, 9.83, 4.132], [8.262, 10.116, 2.309], [0.731, 8.026, 5.703], [0.096, 10.416, 2.124], [9.83, 9.243, 4.109], [1.168, 0.947, 0.134], [9.397, 0.807, 0.423]]}}, "structure_relaxed_by_dft": {"cubic_cell_side_angstrom": 10.687, "positions_angstrom": {"B": [[8.854, 2.108, 7.683], [5.566, 1.936, 8.637], [4.296, 3.194, 8.726], [6.327, 1.96, 6.562], [7.394, 4.085, 3.953], [5.328, 9.63, 1.226], [5.883, 3.784, 0.738], [4.107, 3.08, 3.103], [7.736, 5.196, 2.543], [8.966, 5.482, 7.914], [4.997, 6.242, 8.542], [1.263, 0.207, 1.346], [8.25, 3.492, 2.482], [10.096, 8.586, 5.397], [5.686, 3.667, 3.739], [4.304, 3.234, 4.917], [4.033, 1.741, 7.675], [9.429, 2.834, 5.857], [2.045, 3.38, 6.936], [4.793, 2.124, 6.067], [7.204, 1.74, 7.863], [5.843, 5.461, 7.129], [4.318, 8.823, 4.349], [5.304, 7.219, 7.099], [5.037, 10.642, 2.628], [7.118, 2.684, 1.413], [3.738, 7.374, 6.254], [3.01, 3.952, 5.715], [5.569, 6.589, 4.227], [10.421, 1.817, 7.146], [2.627, 2.404, 8.549], [6.231, 1.251, 2.482], [6.272, 5.412, 1.475], [8.186, 1.488, 0.004], [1.907, 8.672, 5.149], [4.992, 6.215, 5.707], [10.4, 4.34, 8.347], [2.462, 6.535, 7.12], [3.865, 0.174, 1.338], [7.761, 3.097, 6.731], [5.575, 2.826, 2.18], [5.06, 2.81, 10.231], [4.531, 4.646, 6.213], [0.888, 6.841, 6.626], [3.957, 1.628, 0.334], [7.489, 4.819, 7.037], [3.747, 7.41, 7.996], [10.008, 4.528, 5.418], [7.59, 4.332, 0.994], [3.107, 2.198, 5.914], [0.291, 3.702, 6.607], [4.491, 4.651, 7.99], [6.952, 2.542, 3.22], [10.147, 2.298, 8.889], [5.367, 0.965, 10.14], [4.392, 1.639, 2.12], [2.783, 10.153, 3.229], [8.489, 9.514, 3.615], [10.386, 5.575, 6.802], [3.243, 5.797, 5.69], [8.198, 4.13, 5.444], [2.403, 1.389, 10.043], [2.95, 4.844, 7.143], [8.18, 2.298, 9.252], [0.774, 2.879, 7.964], [6.816, 10.418, 1.855], [8.502, 3.818, 8.264], [6.779, 1.1, 0.75], [0.241, 9.825, 3.396], [3.721, 0.161, 9.996], [6.149, 5.327, 3.297], [5.053, 4.431, 2.259], [6.424, 10.314, 0.097], [2.921, 0.654, 8.497], [3.248, 2.979, 10.161], [8.775, 5.643, 6.159], [10.539, 1.369, 10.372], [9.425, 0.023, 1.634], [4.745, 0.354, 8.585], [3.254, 5.834, 8.558]], "H": [[3.689, 4.22, 2.448], [2.244, 10.549, 7.923], [9.439, 1.971, 5.028], [1.533, 10.639, 4.755], [6.84, 0.786, 6.88], [2.494, 1.284, 5.468], [10.448, 4.743, 4.331], [7.57, 9.175, 4.291], [2.651, 5.624, 9.555], [0.29, 4.939, 9.202], [5.578, 6.394, 9.565], [3.488, 8.394, 8.602], [6.106, 8.101, 7.032], [0.12, 0.771, 6.726], [7.832, 3.614, 9.363], [8.477, 6.652, 5.607], [5.221, 10.112, 8.023], [9.209, 8.497, 6.179], [2.755, 3.875, 0.075], [7.024, 9.712, 9.948], [4.963, 8.498, 1.171], [6.056, 6.457, 0.963], [3.489, 9.714, 10.266], [8.346, 4.637, 0.136], [5.727, 8.248, 2.971], [8.529, 6.077, 2.654], [9.398, 3.173, 2.512], [8.805, 6.322, 8.74], [2.647, 5.621, 4.642]], "N": [[2.539, 10.494, 1.879], [4.134, 10.095, 3.698], [5.335, 7.934, 3.854], [3.287, 8.422, 5.308], [1.598, 9.824, 4.118], [8.261, 10.138, 2.334], [0.732, 8.045, 5.736], [0.091, 10.462, 2.129], [9.844, 9.3, 4.142], [1.164, 1.003, 0.122], [9.391, 0.902, 0.456]]}}, "run_times": ["melt and quenches on learned NEPs in LAMMPS, and an anneal on PET-MAD-S 1.6, 6 runs (118 to 122 atoms): 3,888 to 6,669 s each on 4 vCPUs (AMD EPYC, Intel Xeon).", "r²SCAN+rVV10 relaxation in VASP, 6 runs (118 to 122 atoms): 684 to 2,863 s each on 16 vCPUs (AMD EPYC).", "r²SCAN response to a field in VASP, 4 runs (120 to 122 atoms): 711 to 1,142 s each on 16 vCPUs (AMD EPYC, Intel Xeon).", "r²SCAN+rVV10 force constants in VASP, 3 runs (120 to 122 atoms): 624 to 911 s each on 16 vCPUs (AMD EPYC, Intel Xeon).", "r²SCAN+rVV10 elastic constants in VASP, 5 runs (120 to 122 atoms): 975 to 2,120 s each on 16 vCPUs (AMD EPYC).", "HSE06 levels in VASP, 4 runs (120 to 122 atoms): 76 to 122 s each on 16 vCPUs (AMD EPYC, Intel Xeon).", "r²SCAN optical spectrum in VASP, 4 runs (120 to 122 atoms): 323 to 928 s each on 16 vCPUs (AMD EPYC, Intel Xeon).", "r²SCAN response to a field in VASP (again, by damped steps, as the Born charges had missed their sum rule), 3 runs (120 to 122 atoms): 1,479 to 9,921 s each on 16 vCPUs (AMD EPYC, Intel Xeon).", "r²SCAN+rVV10 force constants in VASP, with no result: 351 s on 16 vCPUs (AMD EPYC)."]}